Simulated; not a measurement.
{"formula": "Zr5Au3", "space_group": "P4/mmm", "property": "magnetic ground state among collinear orders", "method": {"name": "r²SCAN", "program": "dft", "known_error": "On metals with no moment on V to Ni or in an f shell in our tests, it told rightly whether a magnet has a net moment or is an antiferromagnet in 4 of 7, gave moments to 7 of 18 that have no magnetic order, and made weak magnets' moments several times too large. Its competing phases and elements may have used one too. Put on one zero, their energies agreed within 0.13 meV per atom in nine of ten, but about one magnetic run in fifty ended in another state."}, "notes": ["The moments are spins alone, and a site's is that within a sphere whose radius is about 0.4 of its atom's shortest bond.", "A label such as Zr1 counts that element's sites, in the structure's order.", "The values with spin–orbit coupling rest on a further run, with no atom moved and the spins started along c. All the others leave it out.", "r²SCAN can give a metal moments that are too large, or that the real one lacks, and can choose the wrong order."], "caution": "Some of these results are doubtful; see the notes after them.", "structure": {"cell": {"a": 3.314, "c": 15.17}, "sites": [["Zr", "1a", 0, 0, 0], ["Zr", "2g", 0, 0, 0.241], ["Zr", "2h", 0.5, 0.5, 0.3778], ["Au", "1b", 0, 0, 0.5], ["Au", "2h", 0.5, 0.5, 0.1263]], "relaxed_in": "r²SCAN", "starting_structure": "a calculated one from the Alexandria database"}, "values": {"magnetic_order": "antiferromagnetic", "kind_of_order_is_decided_in_this_method": false, "net_moment_μB_per_formula_unit": 0.0, "site_moments_μB": {"Zr1": [0.5, -0.5]}, "with_spin_orbit": {"sizes_of_spin_moments_μB": {"Zr": {"from": 0.01, "to": 0.5}}}, "without_it_on_the_same_k_points": {"sizes_of_spin_moments_μB": {"Zr": {"from": 0.01, "to": 0.52}}}, "list_of_orders": [{"order": "parallel spins", "energy_meV_per_magnetic_atom": 0}, {"order": "spins opposed in 1/4 of the Zr1–Zr1 pairs at 3.30 Å", "energy_meV_per_magnetic_atom": 2.8}, {"order": "the ground state's order (spins opposed in half of the Zr1–Zr1 pairs at 3.30 Å)", "energy_meV_per_magnetic_atom": 3.6}, {"order": "no moments", "energy_meV_per_magnetic_atom": 18.0}]}, "ground_state": {"method": "r²SCAN", "program": "dft", "energy_above_hull_meV_per_atom": 24}, "notes_on_the_results": {"notes": ["A first run with spin–orbit coupling lost most or all of the spin moments, or their order. So the values with the coupling are from a repeat by direct minimisation, which ended with a free energy 5.5 meV per atom lower. The first runs, with the coupling and without it, were on the DFT code, and the repeats on 0.2.0.", "By their coarse meshes of k-points, the list's energies can be several meV off.", "The magnetic order is undecided, since the lowest states are too close to rank with confidence. One of them has a net moment of 1.2 μB per formula unit, and the values are for another. Spins are opposed in half of the Zr1–Zr1 pairs at 3.31 Å and in half at 4.69 Å. The spins form (110) layers 2.3 Å apart, two up and two down.", "This is the lowest state found from ten collinear starts. The list's distances and energies, per magnetic atom, are from rougher runs with fewer k-points, on the structure relaxed from parallel spins. With the two compared states relaxed and with the full k-points, this state lies 3.5 meV per magnetic atom below parallel spins. The atoms that count as magnetic here are 1/5 of the Zr.", "In its magnetic order, a distortion shifts atoms by up to 0.06 Å, which is averaged out in the structure that is given."]}}